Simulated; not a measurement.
{"formula": "Bi2CuPtO6", "space_group": "P2_1/c", "property": "relaxed structure and formation energy", "method": {"name": "r²SCAN", "program": "dft", "known_error": "On oxides and halides in our tests, it missed measured formation enthalpies by 0.07 eV per atom and volumes by 1% on average. Its competing phases and elements may have used any of our builds. Put on one zero, their energies agreed within 0.13 meV per atom in nine of ten, but about one magnetic run in fifty ended in another state."}, "notes": ["A learned potential took the relaxation's first steps, and DFT finished it. No distortion of lower symmetry was looked for, except any that an order of spins or orbitals brings, so the crystal may be unstable against one.", "The values with spin–orbit coupling rest on a further run, with no atom moved and the spins started along c. All the others leave it out. In our tests on four compounds of Pb, formation energies lay 0.12 eV per atom below measured enthalpies on average without the coupling, and 0.03 below with it.", "The hull is built from a list of measured and predicted phases of these elements, in the same method. Most of those were relaxed by a learned potential and then loosely by DFT, which in a few left the potential's cell as it was.", "In our tests the cohesive energies of 22 transition metals missed by 0.4 eV per atom on average, and a compound carries its elements' errors in proportion.", "Without spin–orbit coupling, which lowers free atoms of Tl, Pb, Bi and Po, the cohesive energy is too high.", "A label such as O1 counts that element's sites, in the structure's order.", "Our list of phases has no other structure of this formula, so none was compared.", "r²SCAN binds monovalent Cu in oxides too weakly against divalent Cu and the metal, by about 0.1 eV for each Cu atom in our test against measurement. So it makes Cu₂O unstable against CuO and Cu, though the real one is stable.", "Its gap is called direct or indirect in the zone of the magnetic cell, which is twice as large as the crystal's primitive cell and folds its bands.", "r²SCAN can choose the wrong magnetic order, or give one to a crystal that really has none."], "caution": "Some of these results are doubtful; see the notes after them.", "structure": {"cell": {"a": 5.441, "b": 5.394, "c": 10.367, "beta": 120.7}, "sites": [["Bi", "4e", 0.2164, 0.0525, 0.7127], ["Cu", "2a", 0, 0, 0], ["Pt", "2d", 0.5, 0, 0.5], ["O", "4e", 0.1812, 0.6901, 0.0011], ["O", "4e", 0.1975, 0.0589, 0.2837], ["O", "4e", 0.347, 0.2175, 0.071]], "relaxed_in": "r²SCAN", "before_relaxation": {"source": "a calculated one from the Alexandria database", "space_group": "P2_1/c", "cell": {"a": 5.486, "b": 5.489, "c": 10.492, "beta": 121.29}, "sites": [["Bi", "4e", 0.2216, 0.0486, 0.714], ["Cu", "2a", 0, 0, 0], ["Pt", "2d", 0.5, 0, 0.5], ["O", "4e", 0.1835, 0.6883, 0.0076], ["O", "4e", 0.1871, 0.0643, 0.2846], ["O", "4e", 0.3617, 0.2157, 0.0768]]}}, "values": {"formation_energy_eV_per_atom": -0.957, "energy_above_hull_meV_per_atom": 72, "cohesive_energy_eV_per_atom": 4.08, "band_gap_eV": 0.6, "gap_is_direct": true, "least_direct_gap_eV": 0.6, "density_g_per_cm3": 9.81, "volume_Å3_per_atom": 13.08, "magnetic_order": "antiferromagnetic", "kind_of_order_is_decided_in_this_method": true, "net_moment_μB_per_formula_unit": 0.0, "formation_energy_with_spin_orbit_eV_per_atom": -0.878, "band_gap_with_spin_orbit_eV": 0.54, "dimensions_of_bonding": 3, "is_polar": false, "nearest_neighbours_Å": {"Cu–O": 1.94, "Pt–O": 2.02, "Bi–O": 2.24}, "neighbours": {"Bi": "6 O at 2.24 to 2.71 Å [1 more O at 3.23 Å]", "Cu": "6 O (2 at 1.94, 2 at 2.02 and 2 at 2.58 Å)", "Pt": "6 O (4 at 2.02 and 2 at 2.05 Å) [PtO₆ octahedron, angles 82 to 98°]", "O1": "1 Cu at 1.94 Å, 1 Pt at 2.02 Å (Cu–O–Pt 151°) and 2 Bi at 2.29 and 2.48 Å", "O2": "1 Pt at 2.02 Å, 2 Bi at 2.24 and 2.35 Å and 1 Cu at 2.58 Å", "O3": "1 Cu at 2.02 Å, 1 Pt at 2.05 Å (Cu–O–Pt 141°) and 2 Bi at 2.30 and 2.71 Å"}, "shortest_distances_of_other_pairs_Å": {"Bi–Cu": 3.07, "Bi–Pt": 3.29, "Cu–Pt": 3.83, "Bi–Bi": 3.84}, "lowest_mixture_of_other_formulas": [{"formula": "Bi3Pt3O11", "space_group": "Pn-3", "share_of_atoms": 0.486, "formation_energy_eV_per_atom": -0.992, "structure_is_from": "the Materials Project"}, {"formula": "Bi2CuO4", "space_group": "P4/ncc", "share_of_atoms": 0.4, "formation_energy_eV_per_atom": -1.162, "structure_is_from": "the Materials Project"}, {"formula": "CuO", "space_group": "C2/c", "share_of_atoms": 0.057, "formation_energy_eV_per_atom": -0.771, "structure_is_from": "the Materials Project"}, {"formula": "CuPtO2", "space_group": "Pmna", "share_of_atoms": 0.057, "formation_energy_eV_per_atom": -0.671, "structure_is_from": "the Materials Project"}], "energy_above_that_mixture_meV_per_atom": 72}, "notes_on_the_results": {"notes": ["Through its 6 O, Bi shares a face with 1 Cu, edges with 1 Bi and 2 Pt, and corners with 4 Bi (Bi–O–Bi 101 to 117°), 3 Cu and 2 Pt. Through its 6 O, Cu shares faces with 2 Bi, and corners with 6 Bi and 6 Pt. Through its 6 O, Pt shares edges with 4 Bi, and corners with 4 Bi and 6 Cu.", "The formation energy is relative to rhombohedral Bi, fcc Cu, fcc Pt and O₂ molecules.", "Spin–orbit coupling changes the gap by at most a third, and on average narrows the direct gaps by under a third of the least one, so the bands are taken not to be inverted by it. Its band edges weren't searched for again with spin–orbit coupling, so its gap with that may be too wide.", "Without a U, the gap in r²SCAN of a compound with moments on an open d shell can be several times too narrow."]}, "run_times": {"relaxation_and_ground_state": ["The learned potential PET-MAD, first guess at the structure, which DFT may not use (20 atoms): 17 s on 4 vCPUs (Intel Xeon).", "r²SCAN single point, 3 runs (20 atoms): from 13 s (48 k-points, light settings) to 27 s (48 k-points, spin-polarised, light settings) on 4 vCPUs (AMD EPYC), summing to 62 s.", "r²SCAN single point, 13 runs (spin-polarised): from 9 s (20 atoms, 72 k-points, light settings) to 79 s (40 atoms, 80 k-points) on 16 vCPUs (AMD EPYC), summing to 5.2 min.", "r²SCAN relaxation (20 atoms, 72 k-points, spin-polarised, 8 steps): 32 s on 16 vCPUs (AMD EPYC).", "r²SCAN single point with band energies, 3 runs (40 atoms, spin-polarised): from 44 s (30 k-points, bands at 15 k-points) to 2.4 min (80 k-points, bands at 147 k-points) on 16 vCPUs (AMD EPYC), summing to 4.3 min.", "r²SCAN+SOC single point with band energies (40 atoms, 30 k-points, bands at 15 k-points): 2.1 min on 16 vCPUs (AMD EPYC).", "Together these used 3.3 vCPU-hours."]}}